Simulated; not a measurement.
{"formula": "Tl2AgBiF6", "space_group": "C2/m", "property": "effective masses", "method": {"name": "r²SCAN without spin–orbit coupling or phonons, as the bare bands' conductivity masses, averaged over each edge's carriers at 300 K", "program": "The DFT code and BoltzTraP2 26.3.1", "known_error": "Without spin–orbit coupling, masses in compounds of Tl, Pb, Bi, Po or At can be far off, and in our tests on two lead chalcogenides were about four times the measured ones or more."}, "notes": ["A carrier's mass is the harmonic mean over directions.", "The distance to the next band is the least at one k-point, among the states within 0.1 eV of the edge.", "Spin–orbit coupling on its heavy atoms can change the masses markedly.", "Coordinates of k are in the reciprocal axes of the conventional cell.", "The remaining notes are on the crystal's structure and ground state.", "r²SCAN puts Cu's and Ag's filled d levels too high, so such a compound's gap is typically 1 to 2 eV too narrow, and can close.", "With spin–orbit coupling a gap in r²SCAN is usually too narrow, so it needn't be nearer the real one than the gap without."], "structure": {"cell": {"a": 11.284, "b": 6.268, "c": 6.726, "beta": 127.49}, "sites": [["Tl", "4i", 0.2593, 0, 0.7423], ["Ag", "2a", 0, 0, 0], ["Bi", "2d", 0, 0.5, 0.5], ["F", "4i", 0.2575, 0, 0.1596], ["F", "8j", 0.0618, 0.2498, 0.3331]], "relaxed_in": "r²SCAN", "starting_structure": "a calculated one from the Alexandria database"}, "values": {"electron_mass_mₑ": 1.1, "electron_masses_by_direction_mₑ": {"at 11° from the normal to the bc plane": 0.66, "along b": 0.99, "at 11° from c": 3.3}, "electron_density_of_states_mass_mₑ": 2.6, "effective_density_of_conduction_states_at_300_K_per_cm3": 1.1e+20, "conduction_bottom_at": "near k = (0, 0.72, 0)", "distance_to_the_next_conduction_band_eV": 0.62, "hole_mass_mₑ": 1.2, "hole_masses_by_direction_mₑ": {"at 2° from the normal to the bc plane": 0.69, "at 2° from c": 1.9, "along b": 2.3}, "hole_density_of_states_mass_mₑ": 1.4, "effective_density_of_valence_states_at_300_K_per_cm3": 4.1e+19, "valence_top_at": "zone-boundary point k = (1, 0, 0)", "distance_to_the_next_valence_band_eV": 0.53}, "ground_state": {"method": "r²SCAN", "program": "dft", "energy_above_hull_meV_per_atom": 61, "magnetic_order": "none"}, "run_times": {"this_property": ["r²SCAN single point with band energies, 2 runs (10 atoms, 48 k-points): 13 s (bands at 1 k-point) and 22 s (bands at 82 k-points) on 4 vCPUs (Intel Xeon).", "r²SCAN single point with band energies, 4 runs (10 atoms, 48 k-points): from 11 s (bands at 250 k-points) to 21 s (bands at 320 k-points) on 16 vCPUs (Intel Xeon), summing to 60 s.", "BoltzTraP2, band interpolation and Boltzmann transport (10 atoms, 2 bands, 586 irreducible k-points): 6 s on 4 vCPUs (Intel Xeon).", "Together these used 19 vCPU-minutes."]}}